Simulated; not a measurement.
{"formula": "Na6PbI8", "space_group": "Fm-3m", "property": "band gap under pressure", "method": {"name": "r²SCAN+rVV10, from cells of slightly less and more volume with the shape and atoms relaxed, at 0 K", "program": "dft", "known_error": "In our tests of r²SCAN on nine mostly stiff crystals without moments, the gap's dE/d ln V was on average 1.0 eV from the measured one and its dE/dP 7 meV per GPa, though a soft crystal's error per GPa can be many times that."}, "notes": ["The slopes leave out spin–orbit coupling, which can change them.", "The remaining notes are on the crystal's structure and ground state.", "Without spin–orbit coupling, the gap in r²SCAN+rVV10 of a halide of Tl or Pb is typically about 10% too narrow.", "With spin–orbit coupling a gap in r²SCAN+rVV10 is usually too narrow, so it needn't be nearer the real one than the gap without."], "caution": "Some of these results are doubtful; see the notes after them.", "values": {"gap_slope_with_pressure_meV_per_GPa": -83.6, "gap_slope_with_log_volume_eV": 1.38, "least_direct_gap_slope_with_log_volume_eV": 0.65, "hydrostatic_bulk_modulus_GPa": 16.5}, "structure": {"cell": {"a": 12.799}, "sites": [["Na", "24d", 0, 0.25, 0.25], ["Pb", "4a", 0, 0, 0], ["I", "8c", 0.25, 0.25, 0.25], ["I", "24e", 0.2524, 0, 0]], "relaxed_in": "r²SCAN+rVV10", "starting_structure": "a calculated one from the Alexandria database"}, "ground_state": {"method": "r²SCAN+rVV10", "program": "dft", "energy_above_hull_meV_per_atom": 1, "band_gap_eV": 3.54, "band_gap_with_spin_orbit_eV": 2.86, "magnetic_order": "none"}, "notes_on_the_results": {"notes": ["With 2% less and more volume (steps of 0.02 in ln V), and the shape and atoms relaxed, the pressure changes by +0.35 and −0.31 GPa, which is a bulk modulus of 16.5 GPa.", "The r²SCAN+rVV10 gap changes by −28 meV when squeezed and by +27 meV when stretched, so dE/d ln V is 1.38 eV and dE/dP is −83.6 meV per GPa.", "The least direct gap changes by −13 meV when squeezed and by +13 meV when stretched, so its dE/d ln V is 0.65 eV and its dE/dP is −39.1 meV per GPa.", "A slope of under 1 eV in the volume is within the method's error, so even its sign is unsure."]}, "run_times": {"this_property": ["r²SCAN+rVV10 relaxation in a fixed cell, 3 runs (15 atoms, 4×4×4 k-mesh): from 4 s (1 step) to 18 s (3 steps) on 16 vCPUs, summing to 27 s.", "r²SCAN+rVV10 single point with band energies, 3 runs (15 atoms, 16 k-points, bands at 8 k-points): 15 s each on 4 vCPUs (Intel Xeon), summing to 45 s.", "Together these used 10 vCPU-minutes."]}}